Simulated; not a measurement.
{"what": "the Br 3d, Si 2p and O 1s XPS lines at a defect", "defect": "a dangling bond on Si, backed by two N and one O", "passivant": "Br", "place": "0.7 Å into the amorphous Si₃N₄ from interface 2, Si₃N₄ under SiO₂", "stack": "SiO₂ on Si₃N₄", "series": ["XPS lines: one dangling bond's passivants (at H93, a dangling bond on Si, backed by two N and one O) in a stack of SiO₂ on Si₃N₄, by the passivant", "XPS lines: Br on the dangling bonds in a stack of SiO₂ on Si₃N₄"], "model": "The clean cell has 264 atoms and is 11.3 × 11.3 Å in the plane. It repeats 14 Å of amorphous Si₃N₄ and 12 Å of amorphous SiO₂, with no vacuum. The two glasses are one small, fully bonded network, of about 2.8 g/cm³ in the nitride and 2.3 in the oxide. 7% of the nitride's atoms are H, which its band edges and permittivity leave out. The cell is one of 48 networks that were annealed by switching bonds under a model of springs, with 11 H atoms on chosen sorts of site. The learned potential PET-MAD relaxed the lowest, and r²SCAN chose among eight for a low energy, a clean gap and a usual density. The cell was aged until 47 anneals and pushes with PET-MAD proposed nothing that r²SCAN put 0.01 eV lower. r²SCAN then relaxed its atoms and its period. A real interface has many local structures, and this is only one.", "method": "XPS binding energies by ΔSCF in VASP 6.6.1, with plane waves to 420 eV and PAW potentials, in the screened hybrid HSE06, the meta-GGA r²SCAN and the GGA PBEsol, each self-consistent. A binding energy is the total energy with one core electron taken from one atom, less the ground state's, with the atoms held. The valence electrons relax about the hole. The hole is spherical and has no spin, and the other core electrons are frozen, so there are no multiplets, spin–orbit splittings, satellites or widths. The structures were relaxed beforehand in our DFT code's HSE06. The runs have the one k-point (¼, ¼, ¼). The electron leaves the cell, and the hole's periodic images are removed by this study's own solution of Komsa and Pasquarello's model, with the layers' calculated optical permittivities. That leaves a lone hole at its nearest interface, with the thick layer on each side going on for ever, and with any layer of under 8.5 Å between them as it is. No layer has free carriers. The defect has the lowest form that a search found near its site, from starts that were built by rule or proposed by learned potentials. It's named as it was built, and its bonds show what it became. Only a few of the added and near atoms have a hole. Most near ones were picked for a bond to an added atom or for the largest change of their potential in our DFT code, so they aren't typical. Each charge has the spin that a search for lower electronic states found in our DFT code, and keeps it with the hole. Of the charges that stayed at the defect, those given are up to three that HSE06 has lowest as the Fermi level crosses the gap of amorphous Si₃N₄, with the one at its top, and the neutral one of a bare O vacancy. None under −4 was tried, and those over +4 only for some impurities and added protons. The defect's own images are removed by that model too, with static permittivities, and its cell is lined up with the clean stack at the far atoms. The PAW files are Br_GW, H, N, O and Si_GW. VASP's warning from BRMIX comes once, as a charged cell's run starts from neutral atoms' densities, and is harmless there. Where mixing didn't settle, a run went on by direct minimisation, and any error from FEXCP is that first try's.", "known_errors": "Against measurements, this study's HSE06 values (r²SCAN's at metals) were off on average by 0.32 eV (28.4%) in 55 shifts of atoms at interfaces or defects (with the right sign in 50 of the 51 of 0.3 eV or more), 0.33 eV (12.1%) in 16 shifts between layers (with the right sign in 16 of the 16 of 0.3 eV or more) and 0.42 eV (42% of a typical shift of 1 eV) in 38 lines counted from another element's or from a metal's Fermi level. Our marks are 25% with nine right signs in ten for each of the first two groups, and 0.5 eV for the third. By those, the first misses. Without GeO₂'s values, whose miss led us to change Ge's PAW file, the first group was 0.29 eV (26.6%) off, and the first misses. 49 more measured values have no calculated one. A measured peak's assignment to a bonding is itself often inferred, and some were measured on another shell, as Ga's and Ge's 3d. Of the shifts in the first two groups, Si's 36 were 0.20 eV (10.8%) off; O's 12 were 0.50 eV (32.1%) off. As a test of the frozen core, HSE06's shifts between gas molecules were set against all-electron ΔSCF in PySCF: Br 3d wasn't tested; Si 2p was, on average over 5 shifts, 0.26 eV (12%) too large; O 1s was, on average over 15 shifts, 0.02 eV (1%) off. In r²SCAN, a cell of twice the area moved six shifts in three clean stacks by up to 0.04 eV (4% of a shift of 1 eV), and a 4 × 4 mesh of k-points by up to 0.01. A shift between two layers includes this model's interface dipole. Its error can only be judged from the band offsets, which have the functional's own error too. In our DFT code's HSE06 its barrier for holes from amorphous Si₃N₄ into amorphous SiO₂, as a mean over its interfaces, is 0.28 eV (11%) under one laboratory's measurement. Over this study's defects the size checks average 0.02, 0.03 and 0.07 eV at charges 0, ±1 and ±2 (about 9, 3 and 6% of the initial-state changes), though far-reaching forms have none. At ±3 and ±4, where few have one, the correction for the defect's images averages 0.4 eV (25%). No higher charge has one, so those are the least sure. ", "conventions": "A shift is positive where the binding energy is higher, and counts from a layer's mean line in the clean stack: Si 2p from that of the amorphous Si₃N₄ and O 1s from that of the amorphous SiO₂. A mean line is that of the layer's regular inner atoms, with their mean initial state and the mean screening of up to three of them. A shift's initial-state part is that of the core's Kohn–Sham level in the ground state, and its final-state part is the rest, which comes from how the hole is screened. Each binding energy is calculated as a difference from the same line in a gas, and put on an absolute scale by the measured Br 3d₅/₂ at 77.19 eV in HBr (as given in Jolly and Perry, Lawrence Berkeley Laboratory report LBL-2565, 1974, on an old scale that is probably about 0.2 eV low), Si 2p at 107.3 eV in SiH₄ (as given in Ozaki, arXiv:1607.05544, 2016) and O 1s at 539.9 eV in H₂O (as given in Huang, J. Chem. Theory Comput., 20, 7990, 2024). A shift uses no measured value. The valence edge of amorphous Si₃N₄ is its bulk's, at the layer's middle in the clean stack, in each functional's own bands, and a crystal's includes spin–orbit coupling. Its distance from this cell's last filled level is our DFT code's, with r²SCAN's for PBEsol. A measurement from the Fermi level is higher by that level's height over the edge. An IAO charge is an atom's charge in our DFT code's intrinsic atomic orbitals, in HSE06, without the hole. Atoms keep their numbers in the clean stack. A depth counts from the plane that divides two layers, which an interface's own atoms can lie on either side of. Both interfaces are Si₃N₄ under SiO₂. Added atoms follow the last. A change is an atom's binding energy with the defect, less its own in the clean stack. Places in Å count from the defect's centre, with z across the layers.", "mean_lines_of_the_clean_stack": [{"line": "Si 2p", "layer": "amorphous Si₃N₄", "inner_atoms": 32, "of_which_a_hole_counts_in_the_mean": 3, "shift_eV": "the zero", "Si 2p binding energy from the valence edge of amorphous Si₃N₄, eV": {"HSE06": 100.42, "r²SCAN": 100.98, "PBEsol": 101.09}, "standard_deviation_of_their_initial_state_shifts_in_PBEsol_eV": 0.3, "slope_of_the_layer's_initial_state_shifts_along_z_in_PBEsol_eV_per_nm": 0.0, "part of the line that is screening by the other layers, in the continuum model, eV": 0.04}, {"line": "Si 2p", "layer": "amorphous SiO₂", "inner_atoms": 17, "of_which_a_hole_counts_in_the_mean": 3, "shift_eV": {"HSE06": 1.57, "r²SCAN": 1.61, "PBEsol": 1.51}, "Si 2p binding energy from the valence edge of amorphous Si₃N₄, eV": {"HSE06": 101.99, "r²SCAN": 102.59, "PBEsol": 102.6}, "standard_deviation_of_their_initial_state_shifts_in_PBEsol_eV": 0.21, "slope_of_the_layer's_initial_state_shifts_along_z_in_PBEsol_eV_per_nm": 0.02, "part of the line that is screening by the other layers, in the continuum model, eV": -0.1}, {"line": "O 1s", "layer": "amorphous SiO₂", "inner_atoms": 36, "of_which_a_hole_counts_in_the_mean": 3, "shift_eV": "the zero", "O 1s binding energy from the valence edge of amorphous Si₃N₄, eV": {"HSE06": 530.97, "r²SCAN": 531.64, "PBEsol": 531.89}, "standard_deviation_of_their_initial_state_shifts_in_PBEsol_eV": 0.14, "slope_of_the_layer's_initial_state_shifts_along_z_in_PBEsol_eV_per_nm": 0.02, "part of the line that is screening by the other layers, in the continuum model, eV": -0.1}], "the_same_atoms_in_the_clean_stack": [{"atom": "Si92", "place": "0.7 Å into the amorphous Si₃N₄ from interface 2", "bonds_angstrom": {"H93": 1.46, "O260": 1.627, "N37": 1.687, "N3": 1.823}, "iao_charge": 1.37, "Si 2p shift, eV": {"HSE06": 0.01, "r²SCAN": 0.04, "PBEsol": 0.03}, "parts_of_PBEsol's_shift_eV": {"initial_state": -0.3, "final_state": 0.33}}, {"atom": "O260", "place": "1.0 Å into the amorphous Si₃N₄ from interface 2", "bonds_angstrom": {"Si92": 1.627, "Si101": 1.656}, "bond_angles_degrees": [121], "iao_charge": -0.9, "O 1s shift, eV": {"HSE06": -0.6, "r²SCAN": -0.58, "PBEsol": -0.61}, "parts_of_PBEsol's_shift_eV": {"initial_state": 0.06, "final_state": -0.67}}], "with_the_defect": [{"charge": "0", "net_spin_moment_mu_B": 0, "Fermi levels at which our DFT code's HSE06 has it lowest of the charges that stayed at the defect, in eV over the valence edge of amorphous Si₃N₄ where that layer comes nearest, in a gap of 4.44 eV": [0.0, 4.44], "place": "0.2 Å into the amorphous SiO₂ from interface 2", "new_bonds_angstrom": {"Si92–Br265": 2.19}, "atoms_with_a_hole": [{"atom": "Br265", "which": "added", "place": "1.0 Å into the amorphous SiO₂ from interface 2", "bonds_angstrom": {"Si92": 2.194}, "iao_charge": -0.18, "Br 3d₅/₂ binding energy from the valence edge of amorphous Si₃N₄, eV": {"HSE06": 67.83, "r²SCAN": 68.47, "PBEsol": 68.7}}, {"atom": "Si92", "which": "bonded to the added Br", "place": "0.7 Å into the amorphous Si₃N₄ from interface 2", "bonds_angstrom": {"O260": 1.609, "N37": 1.671, "N3": 1.806, "Br265": 2.194}, "iao_charge": 1.43, "Si 2p shift, eV": {"HSE06": 0.62, "r²SCAN": 0.63, "PBEsol": 0.58}, "parts_of_PBEsol's_shift_eV": {"initial_state": 0.47, "final_state": 0.11}, "change_eV": {"HSE06": 0.61, "r²SCAN": 0.59, "PBEsol": 0.55}, "parts_of_PBEsol's_change_eV": {"initial_state": 0.77, "final_state": -0.22}}, {"atom": "O260", "which": "2.4 Å from the defect's centre", "place": "0.8 Å into the amorphous Si₃N₄ from interface 2", "bonds_angstrom": {"Si92": 1.609, "Si101": 1.674}, "bond_angles_degrees": [126], "iao_charge": -0.89, "O 1s shift, eV": {"HSE06": -0.3, "r²SCAN": -0.29, "PBEsol": -0.34}, "parts_of_PBEsol's_shift_eV": {"initial_state": 0.38, "final_state": -0.72}, "change_eV": {"HSE06": 0.29, "r²SCAN": 0.29, "PBEsol": 0.27}, "parts_of_PBEsol's_change_eV": {"initial_state": 0.33, "final_state": -0.06}}], "near_atoms_angstrom": {"Br265": [-0.45, -0.45, -0.89], "Si92": [0.45, 0.45, 0.89], "N37": [-0.79, 1.37, 1.54], "N3": [0.19, -0.85, 2.11], "O260": [1.92, 1.11, 0.91], "Si172": [-1.3, -0.12, 2.36], "O258": [1.45, -2.41, 0.56], "O215": [0.24, 2.61, -1.68], "Si97": [1.56, -1.87, 2.11], "O203": [2.21, 0.99, -2.32], "Si101": [3.36, 0.29, 1.15], "Si187": [1.0, 1.88, -2.91], "O224": [-0.02, 0.78, -3.53], "N71": [2.91, -0.8, 2.37], "Si117": [-1.03, 2.21, 3.02], "Si170": [-0.02, -0.73, -4.13], "O241": [1.22, -1.66, -3.68], "H77": [0.7, 0.19, 4.28], "O234": [-1.34, -1.67, -3.82]}, "PBEsol's initial-state changes of the near atoms' lines, with no hole, eV": {"Si92 2p": 0.77, "N37 1s": 0.01, "N3 1s": 0.09, "O260 1s": 0.33, "Si172 2p": 0.08, "O258 1s": 0.0, "O215 1s": -0.05, "Si97 2p": 0.02, "O203 1s": -0.02, "Si101 2p": 0.24, "Si187 2p": -0.07, "O224 1s": -0.14, "N71 1s": 0.09, "Si117 2p": 0.04, "Si170 2p": 0.02, "O241 1s": 0.0, "O234 1s": -0.01}}], "agreement_of_the_functionals_on_the_changes": {"margin": 0.1, "all methods": {"on_each_atom's_sign": {"agree": 2, "disagree": 0}, "on_each_pair's_order": {"agree": 1, "disagree": 0}}, "r²SCAN against HSE06": {"on_each_atom's_sign": {"agree": 2, "disagree": 0}, "on_each_pair's_order": {"agree": 1, "disagree": 0}, "mean_difference": -0.01, "mean_absolute_difference_as_percent_of_the_mean_size": 2.2, "mean_absolute_difference_in_changes_between_atoms_as_percent_of_their_mean_size": 6.3}, "PBEsol against HSE06": {"on_each_atom's_sign": {"agree": 2, "disagree": 0}, "on_each_pair's_order": {"agree": 1, "disagree": 0}, "mean_difference": -0.04, "mean_absolute_difference_as_percent_of_the_mean_size": 8.9, "mean_absolute_difference_in_changes_between_atoms_as_percent_of_their_mean_size": 12.5}}, "median minutes for one hole on 32 CPUs, with each functional starting from the last one's orbitals": {"PBEsol": 3.3, "r²SCAN": 3.8, "HSE06": 16.0}, "run_times": ["single points of the ground state in VASP, in PBEsol, then r²SCAN, then HSE06, 2 runs (264 atoms): 2,530 to 3,114 s each on 32 vCPUs (AMD EPYC, Intel Xeon).", "single points with a core hole in VASP, in PBEsol, then r²SCAN, then HSE06, 14 runs (264 atoms): 1,031 to 1,876 s each on 32 vCPUs (AMD EPYC, Intel Xeon)."]}